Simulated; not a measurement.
{"formula": "HgBeS2", "space_group": "I-42d", "property": "infrared spectrum", "method": {"name": "r²SCAN, from the harmonic vibrations at Γ and the Born charges", "program": "dft", "known_error": "In our tests of r²SCAN on 200 measured infrared and Raman lines of 41 crystals, half of the frequencies were within 1.6% and nine in ten within 7%, soft ones worst, but no intensity was compared with a measurement."}, "notes": ["By symmetry, the optical modes are A1 + 3B1, seen in Raman spectra alone; 3B2 + 6E, seen in both Raman and infrared spectra; and 2A2, seen in neither.", "Only a few kinds of bond are examined in naming a mode's motion, so it may also stretch others.", "The lines are at their harmonic, transverse frequencies. Stability away from Γ wasn't calculated. Intensities are areas, averaged over directions and for a mole of the formula as it's written. A relative one has the largest as 100, and is null where symmetry forbids the line. Brackets give the direction of the field that is absorbed. Only the main shares of the kinetic energy are given.", "The values leave out spin–orbit coupling.", "The remaining notes are on the crystal's structure and ground state.", "The gap in r²SCAN is typically 20 to 30% too narrow, by our tests."], "values": {"infrared_active_lines": 9, "strongest_line_cm-1": 517, "its_intensity_km_per_mol": 1084, "total_intensity_km_per_mol": 2070, "highest_polar_longitudinal_frequency_cm-1": 567, "lines": [{"frequency_cm-1": 46, "symmetry": "E (⊥ c)", "relative_intensity": 0, "raman_active": true, "kinetic_energy": "Hg 92%"}, {"frequency_cm-1": 55, "symmetry": "B1", "relative_intensity": null, "raman_active": true, "kinetic_energy": "Hg 97%"}, {"frequency_cm-1": 64, "symmetry": "B2 (∥ c)", "relative_intensity": 6, "raman_active": true, "kinetic_energy": "S 61%, Hg 25%"}, {"frequency_cm-1": 140, "symmetry": "E (⊥ c)", "relative_intensity": 20, "raman_active": true, "kinetic_energy": "S 63%, Hg 25%"}, {"frequency_cm-1": 258, "symmetry": "E (⊥ c)", "relative_intensity": 2, "raman_active": true, "kinetic_energy": "S 93%"}, {"frequency_cm-1": 279, "symmetry": "E (⊥ c)", "relative_intensity": 5, "raman_active": true, "kinetic_energy": "S 87%"}, {"frequency_cm-1": 283, "symmetry": "B2 (∥ c)", "relative_intensity": 8, "raman_active": true, "kinetic_energy": "S 92%"}, {"frequency_cm-1": 285, "symmetry": "A2", "relative_intensity": null, "raman_active": false, "kinetic_energy": "S 100%"}, {"frequency_cm-1": 295, "symmetry": "A1", "relative_intensity": null, "raman_active": true, "kinetic_energy": "S 100%"}, {"frequency_cm-1": 301, "symmetry": "B1", "relative_intensity": null, "raman_active": true, "kinetic_energy": "S 95%"}, {"frequency_cm-1": 338, "symmetry": "A2", "relative_intensity": null, "raman_active": false, "kinetic_energy": "S 100%"}, {"frequency_cm-1": 471, "symmetry": "E (⊥ c)", "relative_intensity": 3, "raman_active": true, "kinetic_energy": "Be 85%, S 15%", "motion": "stretches Be–S"}, {"frequency_cm-1": 504, "symmetry": "B2 (∥ c)", "relative_intensity": 47, "raman_active": true, "kinetic_energy": "Be 76%, S 24%", "motion": "stretches Be–S"}, {"frequency_cm-1": 517, "symmetry": "E (⊥ c)", "relative_intensity": 100, "raman_active": true, "kinetic_energy": "Be 89%", "motion": "stretches Be–S"}, {"frequency_cm-1": 522, "symmetry": "B1", "relative_intensity": null, "raman_active": true, "kinetic_energy": "Be 97%", "motion": "stretches Be–S"}]}, "structure": {"cell": {"a": 5.481, "c": 10.228}, "sites": [["Hg", "4a", 0, 0, 0], ["Be", "4b", 0, 0, 0.5], ["S", "8d", 0.3182, 0.25, 0.125]], "relaxed_in": "r²SCAN", "starting_structure": "a calculated one from the Alexandria database"}, "ground_state": {"method": "r²SCAN", "program": "dft", "energy_above_hull_meV_per_atom": 45, "magnetic_order": "none"}, "notes_on_the_results": {"notes": ["The Born charges, as means over directions and each element's atoms, are 2.52 for Hg, 1.82 for Be and −2.17 for S."]}, "run_times": {"this_property": ["r²SCAN DFPT Γ-point phonons, permittivity and Born charges with their ground state (8 atoms, 5×5×5 k-mesh, further k-points of its own for the field's response): 23 s on 16 vCPUs (AMD EPYC).", "r²SCAN DFPT Γ-point phonons with their ground state (8 atoms, 432 k-points): 28 s on 16 vCPUs (AMD EPYC).", "Together these used 14 vCPU-minutes."]}}